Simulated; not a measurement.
{"formula": "Bi2CdO2Se2", "space_group": "P4_2/nmc", "property": "refractive index and optical absorption", "method": {"name": "r²SCAN by independent particles, moved to HSE06's gap, without excitons, local fields, phonons or spin–orbit coupling", "program": "dft", "known_error": "In our tests on 54 crystals with direct gaps over 1.2 eV, it missed the refractive index measured below the gap by 3% on average, while Abbe numbers were about a quarter too high, and absorption near the edge was often only half the measured."}, "notes": ["If p, d or f levels of Bi form a band edge, spin–orbit coupling mixes them, which can shrink the spread between polarisations.", "The onsets share the error of HSE06's gap. In our tests on 56 compounds of Tl, Pb or Bi, HSE06 without spin–orbit coupling missed the measured gap by 0.5 eV on average, and was usually too wide.", "Coordinates of k are in the reciprocal axes of the conventional cell.", "The remaining notes are on the crystal's structure and ground state.", "Without spin–orbit coupling, the gap in r²SCAN of a compound of Pb, Bi or Po can be far wider than the real one, as it is in PbTe and Bi₂Te₃.", "With spin–orbit coupling a gap in r²SCAN is usually too narrow, so it needn't be nearer the real one than the gap without."], "caution": "Some of these results are doubtful; see the notes after them.", "values": {"refractive_index_at_long_wavelengths": 2.94, "electronic_permittivity": 8.62, "refractive_index_at_589_nm": 3.38, "refractive_index_at_589_nm_by_polarisation": {"across c": 3.52, "along c": 3.09}, "birefringence_at_long_wavelengths": 0.187, "birefringence_at_589_nm": 0.428, "abbe_number": null, "onset_of_direct_absorption_at_1_per_μm_eV": 2.13, "onset_above_band_gap_eV": 0.38, "onset_of_direct_absorption_at_10_per_μm_eV": 2.86, "direct_absorption_at_589_nm_per_μm": 0.57, "efficiency_of_an_ideal_solar_cell_0.5_μm_thick_by_direct_absorption_percent": 15.4}, "structure": {"origin_choice": 2, "cell": {"a": 3.947, "c": 18.782}, "sites": [["Bi", "4d", 0.25, 0.25, 0.0662], ["Cd", "2a", 0.75, 0.25, 0.75], ["O", "4c", 0.75, 0.25, 0.5008], ["Se", "4d", 0.25, 0.25, 0.345]], "relaxed_in": "r²SCAN", "starting_structure": "a calculated one, made by putting other elements into a structure from the Materials Project or the Crystallography Open Database and relaxing it with the learned potential PET-OMat"}, "ground_state": {"method": "r²SCAN", "program": "dft", "energy_above_hull_meV_per_atom": 20, "magnetic_order": "none"}, "notes_on_the_results": {"notes": ["Every transition is moved up by 0.39 eV, which makes the least direct gap 2.08 eV, as in HSE06. The band gap in HSE06 is 1.75 eV, and without phonons nothing is absorbed between the two.", "The transition across r²SCAN's least direct gap, at a point near k = (0, 0, 0.03), is allowed: its Kane energy 2|p|²/m is 1.95 eV, as a mean over polarisations (2.9 across c and 0.00 along c). Several states lie at each end, and the Kane energy is summed over those at one end.", "Some polarisation reaches 1 per μm at 2.11 eV, and at 2.55 eV all of them do, a spread of 0.44 eV. By axis, it is first reached at 2.11 eV across c and 2.55 eV along c.", "Up to 9 eV, the mean ε₂, smoothed by 0.1 eV, has peaks of 13 at 3.7 eV, 14 at 5.2 eV and 5.0 at 8.4 eV.", "Light of 589 nm lies above the direct gap, so the index there is the real part of a complex one, which we haven't tested and which can change fast with the wavelength. The mean index rises by 0.3443 from 656 to 486 nm, for an Abbe number of 6.9, which doesn't count, since the crystal absorbs at or near those wavelengths.", "Sunlight (AM1.5G) offers 21.1 mA/cm² above the band gap of 1.75 eV, of which a film 500 nm thick on a mirror, with no reflection at its front, absorbs 11.6 by direct transitions. With only the radiative loss of a perfect absorber with that gap, a film's efficiency would be 15.4%. With so indirect a gap a real film also absorbs with a phonon's help, as silicon does, and could be far more efficient.", "Spin–orbit coupling, which is left out, narrows the least direct gap by 0.44 eV, and may move the onsets by as much. The absorption at 589 nm could then be much stronger. A solar cell's efficiency could be far from this one."]}, "run_times": {"this_property": ["HSE06 single point with band energies (14 atoms, 50 k-points, bands at 6 k-points): 16 s on 16 vCPUs (AMD EPYC).", "r²SCAN single point with independent-particle optics (14 atoms, 50 k-points, 150 bands, k·p interpolation between the k-points): 70 s on 4 vCPUs (Intel Xeon).", "r²SCAN single point with independent-particle optics (14 atoms, 50 k-points, 1 k-point for the optics, 24 empty bands): 16 s on 4 vCPUs (Intel Xeon).", "Together these used 10 vCPU-minutes."]}}